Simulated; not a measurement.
{"formula": "CaNiGeH", "space_group": "P4/nmm", "property": "orbital make-up of the electronic states", "method": {"name": "r²SCAN, with Löwdin's projections of the states", "program": "our DFT code", "known_error": "In our tests on 61 crystals, our DFT code and VASP agreed within 0.05 eV on a centre and 1 point on a share nine times in ten, but another choice of orbitals often changes a share by 10 to 60% of itself, and typically moves a centre by 0.1 eV, or by 0.3 for an early metal's d and 0.7 for a metal's p."}, "notes": ["Our DFT code projects the states on free atoms' orbitals, made orthogonal by Löwdin's method, and our own script averages over energy, so counts and shares are approximate.", "A shell's centre is the mean energy of the middle 80% of its filled states, over all its element's atoms, and its marks are the means around their 10% and 90% points. Its count includes its share of the bonds, so a formally empty shell has one too.", "Energies are from the Fermi level, and states are counted down to −12 eV, or −17 for Ge 4s and Ge 4p. A shell may have gaps between its marks, so its centre is a mean and needn't be a level. Weight in a distant band can pull a mark far out, and the centre too.", "Densities of states are of both spins, and are converged to about 5%, except beside narrow peaks and in dips. Those at the Fermi level are averaged over about 0.1 eV, so beside a steep edge they take in its tail.", "The rest of the states lies in shells that aren't named, such as most elements' outer s, or in no orbital, as between the atoms. Most metals' empty p shells aren't projected on, so their neighbours' counts and shares take in part of that weight.", "The empty d shell of Ca is projected on for the shares, and not for the counts.", "The d shell of Ca is wide enough to take in part of the neighbours' states, so its weight at the Fermi level can be too high."], "structure": {"origin_choice": 2, "cell": {"a": 3.961, "c": 7.806}, "sites": [["Ca", "2c", 0.25, 0.25, 0.3479], ["Ni", "2a", 0.75, 0.25, 0], ["Ge", "2c", 0.25, 0.25, 0.8452], ["H", "2b", 0.75, 0.25, 0.5]], "relaxed_in": "r²SCAN", "starting_structure": "a measured one from the Crystallography Open Database"}, "values": {"filled_shells": {"Ni 3d": {"electrons_per_atom": 8.9, "centre_eV": -2.23, "lower_mark_eV": -3.6, "upper_mark_eV": -1.0}, "Ge 4s": {"electrons_per_atom": 1.6, "centre_eV": -8.8, "lower_mark_eV": -10.3, "upper_mark_eV": -3.9}, "Ge 4p": {"electrons_per_atom": 3.3, "centre_eV": -2.98, "lower_mark_eV": -4.9, "upper_mark_eV": -0.7}, "H 1s": {"electrons_per_atom": 1.6, "centre_eV": -3.55, "lower_mark_eV": -5.1, "upper_mark_eV": -2.6}}, "states_at_the_fermi_level_per_eV_per_atom": 0.32, "mean_states_per_eV_per_atom_in_ranges_from_the_fermi_level": {"−1.5 to 0 eV": 0.41, "−0.3 to 0 eV": 0.38, "0 to 0.3 eV": 0.3, "0 to 1.5 eV": 0.33}, "shares_at_the_fermi_level_percent": {"Ni 3d": 45, "Ge 4p": 34, "Ca 3d": 13, "Ge 4s": 1, "H 1s": 1, "the rest": 6}, "states_at_the_fermi_level_per_eV_per_atom_of_its_element": {"Ca 3d": 0.17, "Ni 3d": 0.57, "Ge 4s": 0.018, "Ge 4p": 0.43, "H 1s": 0.011}}, "ground_state": {"method": "r²SCAN", "program": "our DFT code", "energy_above_hull_meV_per_atom": 30, "magnetic_order": "none"}, "notes_on_the_results": {"notes": ["Within 1.5 eV of the Fermi level the density of states, per eV and atom and averaged over about 0.1 eV, is highest (1.25) at the lower end of that range. Within 1.5 eV of the Fermi level it is lowest (0.23) at −0.65 eV."]}, "run_times": {"this_property": ["Our DFT code, r²SCAN single point with density of states, 2 runs (8 atoms, 405 k-points, 2,601-point k-mesh for the density of states): 11 to 12 s each on 16 vCPUs (AMD EPYC).", "Of these, the runs added for the analysis of the shells (methods run: r²SCAN) used 3.2 vCPU-minutes.", "Of these, the runs added for the analysis of the Fermi level (methods run: r²SCAN) used 2.9 vCPU-minutes.", "A calculation may also rest on runs that weren't added for it."]}}